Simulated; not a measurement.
{"property": "how strain changes a point defect's energies", "host": "α-quartz", "formula": "SiO2", "defect": "Zr on a site of Si paired with an interstitial Cu", "symbol": "Zr_Si–Cu_i", "method": "Plane-wave PAW DFT, in a supercell of 144 sites with one k-point away from Γ, Gaussian smearing of 0.01 eV and no symmetry, at 0 K and without vibrations, dispersion or spin–orbit coupling. Each charge starts from its own lowest site, structure and spin, which a search of many sites, rebonded shapes and random moves had found in r²SCAN and HSE06, without strain and with an older build. HSE06 relaxed the atoms to 0.005 eV/Å without strain, and to 0.01 at each strain of the series. DD-r²SCAN and r²SCAN each moved the atoms again, without strain. Each method has its own lattice and elastic constants, and its cutoff's middle is 510 eV in HSE06, 570 eV in DD-r²SCAN and 570 eV in r²SCAN. DD-r²SCAN is a dielectric-dependent global hybrid on r²SCAN, whose 41.7% of exact exchange is the inverse of r²SCAN's optical permittivity. G₀W₀ gives only the slope of the host's gap, on r²SCAN's orbitals and lattice and among 4×4×2 k-points, and warned that its gap or screening isn't converged. Each relaxed cell was searched for lower electronic states, with an open shell's net spin held. A strained one starts from the unstrained structure and magnetic order, so another form may come lower under strain. Dipoles come from the stress less the perfect supercell's, averaged over the defect's own symmetry. Charged formation energies have Kumagai and Oba's correction, with r²SCAN's static permittivity and its slope in the strain. Their dipoles take the band edge's own slope, in place of the program's estimated offset.", "known_error": "Against measurements, and as a share of their mean size, HSE06 missed the volumes of 12 dopants in Si, Ge, GaAs and diamond by 20% on average, the pressure shifts of 16 levels in Si, Ge, GaAs and InP by 19%, and the traceless dipoles of 6 defects in Si and diamond by 26%, with every clear sign right. Most of those levels' shifts are largely the band's own. No other host was checked, and so no oxide or nitride.", "definitions": "Strain and stress are positive in tension. The conventional cell's a lies along x and its b in the plane of x and y, and tensors are listed as xx, yy, zz, yz, xz and xy. The elastic dipole is minus the formation energy's slope in the strain, with the atoms' chemical potentials fixed. The relaxation volume is that energy's slope in the pressure, where 1 Å³ is 6.24 meV/GPa. It's the crystal's change of volume at a fixed number of sites. An atom's listed neighbours are only its nearest, and may leave out bonds that are over about a tenth longer. A charged defect's values depend on where its electrons go, and have the Fermi level tied to the valence band's top unless they name the conduction band. Where a strain splits either edge, dipoles and slopes take its mean, while the series takes the highest valence state and the lowest conduction one. Under biaxial strain the crystal is a film on the named plane with a free face, and under uniaxial stress a bar along the named direction with free sides, both by linear elasticity. Slopes are for the printed orientation under each equivalent plane or direction. The series takes at each sign the one that lowers the energy most, as if the defect could turn. Each charge is oriented and turned by itself, so the difference of two charges' printed slopes needn't be a level's. The values hold only for the printed form and its copies under the host's symmetry. Any form on an unlike site or along an unlike bond wasn't strained, though it can lie close in energy and have slopes of the other sign.", "notes": ["In this host relaxation volumes, and the slopes that follow from them, can depend on the supercell's size. In r²SCAN a larger supercell changed 5 of 14 tested states' relaxation volumes in this host by 12 to 26%.", "A charged state's volume from the pressure series' energies is rough in this host. A level that involves a strongly relaxed state can depend on the cell. ", "By the search it can also take the charge -1, at which it wasn't strained.", "All the methods share a supercell and k-point that needn't have the host's symmetry. Where an unpaired electron has nearly equal orbitals to choose from, that can pick one or turn the dipole."], "host_crystal": {"space_group": "P3_221", "a_b_c_Å": {"HSE06": [4.982, 4.982, 5.467], "DD-r²SCAN": [4.904, 4.904, 5.392], "r²SCAN": [4.919, 4.919, 5.416]}, "volume_per_atom_Å3": {"HSE06": 13.06, "DD-r²SCAN": 12.48, "r²SCAN": 12.61}, "bulk_modulus_GPa": {"HSE06": 32, "DD-r²SCAN": 36, "r²SCAN": 38}, "elastic_constants_in_HSE06_GPa": {"C11": 87, "C12": -3, "C13": 7, "C14": 20, "C24": -20, "C33": 94, "C44": 55, "C56": 20, "C66": 45}, "band_gap_eV": {"HSE06": 7.7, "DD-r²SCAN": 10.63, "r²SCAN": 6.61}, "gap_under_pressure_meV_per_GPa": {"HSE06": 105.0, "DD-r²SCAN": 129.0, "r²SCAN": 93.1, "G₀W₀": 77.2}, "dipole_to_add_per_unit_charge_for_the_conduction_band_in_HSE06_eV": [3.5, 3.5, 3.0, 0.0, 0.0, 0.0]}, "states": [{"charge": 2, "net_spin_μB": 1, "structure_in_HSE06": {"point_group_within_0.04_Å": "1", "in_words": "One Zr has 4 O at 1.88 to 2.04 Å, and lies 0.47 Å from a site of Si, which in the perfect crystal has 4 neighbours at a mean 1.61 Å. One Cu lies between the sites, with 2 O at 1.88 to 1.92 Å, 1 O at 2.07 Å and 1 O at 2.27 Å. The host's other largest moves are O by 0.60 Å, O by 0.59 Å, O by 0.56 Å and O by 0.48 Å. The largest moments, in μB, are 0.78 on Cu.", "nearest_atoms_Å": ["Zr -1.44 0.13 0.45", "Cu 1.43 -0.06 -0.39", "O -0.10 0.94 -0.86", "O 3.13 -0.92 -0.26", "O -2.45 -1.17 -0.46", "O -2.42 1.48 1.32", "O 0.27 -0.63 1.23", "O 1.70 -1.39 -2.20", "O -3.02 2.35 3.68"]}, "Bader_charges_and_volumes_in_HSE06": "Zr +2.72 e and 12.4 Å³; Cu +1.33 e and 10.7 Å³; the perfect host's O -1.68 e and 18.2 Å³; the perfect host's Si +3.35 e and 2.7 Å³", "elastic_dipole_eV": {"HSE06": [-0.7, 9.3, -0.6, 3.2, 1.4, -3.9], "DD-r²SCAN": [-1.2, 11.1, -0.7, 3.9, 2.9, -5.3], "r²SCAN": [-0.7, 10.3, 0.4, 3.8, 3.5, -5.3]}, "relaxation_volume_Å3": {"HSE06": 14.4, "DD-r²SCAN": 14.9, "r²SCAN": 15.1}, "relaxation_volume_with_the_Fermi_level_at_the_conduction_band_Å3": {"HSE06": 48.1, "DD-r²SCAN": 56.3, "r²SCAN": 45.0}, "slopes_of_the_formation_energy": {"meV_per_%_of_biaxial_strain": {"(0 0 1)": {"HSE06": -87, "DD-r²SCAN": -100, "r²SCAN": -95}}, "meV_per_%_of_strain_under_uniaxial_stress": {"[1 0 0]": {"HSE06": 23, "DD-r²SCAN": 44, "r²SCAN": 38}, "[1 1 0]": {"HSE06": -34, "DD-r²SCAN": -24, "r²SCAN": -15}, "[0 1 0]": {"HSE06": -114, "DD-r²SCAN": -149, "r²SCAN": -142}}}}, {"charge": 1, "net_spin_μB": 0, "structure_in_HSE06": {"point_group_within_0.1_Å": "2", "in_words": "One Zr has 4 O at 1.90 to 1.98 Å and 1 Cu at 2.77 Å, and lies 0.39 Å from a site of Si, which in the perfect crystal has 4 neighbours at a mean 1.61 Å. One Cu lies between the sites, with 4 O at 2.06 to 2.15 Å and 1 Zr at 2.77 Å. The host's other largest moves are O by 0.57 Å, O by 0.55 Å, O by 0.47 Å and O by 0.42 Å.", "nearest_atoms_Å": ["Zr -1.39 -0.05 -0.03", "Cu 1.38 -0.03 -0.03", "O -2.44 -1.40 -0.88", "O -2.40 1.32 0.83", "O -0.07 0.75 -1.28", "O -0.05 -0.84 1.20", "O 3.12 1.03 0.69", "O 3.11 -1.07 -0.73", "O -3.12 -2.15 -3.26", "O -3.06 2.10 3.21"]}, "Bader_charges_and_volumes_in_HSE06": "Zr +2.69 e and 12.1 Å³; Cu +0.74 e and 14.3 Å³", "elastic_dipole_eV": {"HSE06": [0.9, 11.3, 4.4, 1.5, 0.0, 0.1], "DD-r²SCAN": [1.6, 12.7, 4.9, 1.7, 0.2, 0.0], "r²SCAN": [1.5, 12.0, 5.7, 1.1, 0.0, 0.0]}, "relaxation_volume_Å3": {"HSE06": 28.2, "DD-r²SCAN": 29.0, "r²SCAN": 27.1}, "relaxation_volume_with_the_Fermi_level_at_the_conduction_band_Å3": {"HSE06": 45.1, "DD-r²SCAN": 49.6, "r²SCAN": 42.1}, "slopes_of_the_formation_energy": {"meV_per_%_of_biaxial_strain": {"(0 0 1)": {"HSE06": -116, "DD-r²SCAN": -134, "r²SCAN": -122}}, "meV_per_%_of_strain_under_uniaxial_stress": {"[1 0 0]": {"HSE06": 4, "DD-r²SCAN": 13, "r²SCAN": 14}, "[1 1 0]": {"HSE06": -86, "DD-r²SCAN": -92, "r²SCAN": -83}, "[0 1 0]": {"HSE06": -84, "DD-r²SCAN": -93, "r²SCAN": -83}}}}], "levels": [{"transition": "(+2/+1)", "above_the_valence_band_eV": {"HSE06": 1.46, "DD-r²SCAN": 3.68, "r²SCAN": 0.72}, "growth_of_its_distance_from_the_valence_band_meV_per_GPa": {"HSE06": 86, "DD-r²SCAN": 88, "r²SCAN": 75}, "growth_of_its_distance_from_the_conduction_band_meV_per_GPa": {"HSE06": 19, "DD-r²SCAN": 41, "r²SCAN": 18}}], "agreement_of_the_methods": "Each of the defect's volumes and slopes has 3 methods. Of the 14 that aren't close to zero, they agree on every sign, and their range is a median 15% of the largest size. They agree on the order of the charges' volumes.", "series_in_HSE06": {"hydrostatic_pressure": {"volume_change_%": [-1.5, 0.0, 1.5], "pressure_GPa": [0.52, 0.0, -0.45], "band_gap_eV": [7.754, 7.702, 7.649], "charge_+2": {"change_in_formation_energy_meV": [44, 0, -30], "the_same_at_the_conduction_band_meV": [147, 0, -136], "mean_distance_from_Zr_to_its_4_nearest_O_Å": [1.959, 1.958, 1.958], "mean_distance_from_Cu_to_its_3_nearest_O_Å": [1.955, 1.957, 1.958]}, "charge_+1": {"change_in_formation_energy_meV": [88, 0, -78], "the_same_at_the_conduction_band_meV": [140, 0, -131], "mean_distance_from_Zr_to_its_4_nearest_O_Å": [1.943, 1.943, 1.943], "mean_distance_from_Cu_to_its_4_nearest_O_Å": [2.099, 2.104, 2.109]}, "(+2/+1)_above_the_valence_band_eV": [1.504, 1.46, 1.412]}, "biaxial_strain_on_(0 0 1)": {"strain_%": [-2.0, -1.0, 0.0, 1.0, 2.0], "stress_GPa": [-1.82, -0.88, 0.0, 0.78, 1.53], "volume_change_per_unit_strain": 1.85, "band_gap_eV": [7.834, 7.768, 7.702, 7.633, 7.55], "rise_of_the_valence_top_beyond_its_mean_slope_meV": [-1, -1, 0, 4, 21], "charge_+2": {"change_in_formation_energy_meV": [182, 88, 0, -72, -103], "the_same_at_the_conduction_band_meV": [445, 220, 0, -211, -408], "mean_distance_from_Zr_to_its_4_nearest_O_Å": [1.961, 1.959, 1.958, 1.958, 1.959], "mean_distance_from_Cu_to_its_3_nearest_O_Å": [1.951, 1.955, 1.957, 1.958, 1.957]}, "charge_+1": {"change_in_formation_energy_meV": [249, 120, 0, -108, -190], "the_same_at_the_conduction_band_meV": [381, 186, 0, -177, -342], "mean_distance_from_Zr_to_its_4_nearest_O_Å": [1.943, 1.943, 1.943, 1.944, 1.944], "mean_distance_from_Cu_to_its_4_nearest_O_Å": [2.09, 2.097, 2.104, 2.11, 2.117]}, "(+2/+1)_above_the_valence_band_eV": [1.527, 1.492, 1.46, 1.424, 1.373]}, "uniaxial_stress_along_[1 0 0]_unless_another_is_named": {"strain_%": [-1.0, 0.0, 1.0], "stress_GPa": [-0.8, 0.0, 0.8], "volume_change_per_unit_strain": 0.89, "band_gap_eV": [7.733, 7.702, 7.657], "rise_of_the_valence_top_beyond_its_mean_slope_meV": [0, 0, 13], "charge_+2": {"direction": ["[1 0 0]", null, "[0 1 0]"], "change_in_formation_energy_meV": [-28, 0, -92], "the_same_at_the_conduction_band_meV": [34, 0, -182], "mean_distance_from_Zr_to_its_4_nearest_O_Å": [1.962, 1.958, 1.963], "mean_distance_from_Cu_to_its_3_nearest_O_Å": [1.954, 1.957, 1.954]}, "charge_+1": {"direction": ["[1 0 0]", null, "[1 1 0]"], "change_in_formation_energy_meV": [-4, 0, -74], "the_same_at_the_conduction_band_meV": [27, 0, -120], "mean_distance_from_Zr_to_its_4_nearest_O_Å": [1.944, 1.943, 1.944], "mean_distance_from_Cu_to_its_4_nearest_O_Å": [2.1, 2.104, 2.107]}, "(+2/+1)_above_the_valence_band_eV": [1.483, 1.46, 1.477]}}, "run_times": ["HSE06 relaxation and search for lower states of the perfect supercell, in the DFT code (144 atoms): 24 s on one H200.", "HSE06 relaxation and search for lower states, in the DFT code, 2 runs (145 atoms): 33 to 38 s each on one H100.", "HSE06 relaxations and searches for lower states under strain of the perfect supercell, in the DFT code, 2 runs (144 atoms): 36 to 37 s each on one H100.", "HSE06 relaxations and searches for lower states under strain of the perfect supercell, in the DFT code, 3 runs (144 atoms): 38 to 68 s each on one H200.", "HSE06 relaxations and searches for lower states under strain, in the DFT code, 2 runs (145 atoms): 180 to 187 s each on one H100.", "DD-r²SCAN relaxation and search for lower states of the perfect supercell, in the DFT code (144 atoms): 47 s on one H200.", "DD-r²SCAN relaxation and search for lower states, in the DFT code, 2 runs (145 atoms): 56 to 60 s each on one H100.", "r²SCAN relaxation and search for lower states of the perfect supercell, in the DFT code (144 atoms): 97 s on 8 vCPUs (AMD EPYC).", "r²SCAN relaxation and search for lower states, in the DFT code, 2 runs (145 atoms): 200 to 284 s each on 8 vCPUs (AMD EPYC 9755)."]}